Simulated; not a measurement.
{"series": "Guests making the same hops into vacancies of amorphous Ta₇₅Si₂₅, in which only the guest changes", "guest": "Ir", "host": "amorphous Ta₇₅Si₂₅", "what": "One Ir atom on a site of Ta, hopping into a vacancy of that site's element beside it. A real glass needn't diffuse by vacancies, which can close up, above all when it's warm.", "method": "Plane-wave PAW DFT in our DFT code, in neutral cells at the host's own lattice, with a Gaussian smearing of 0.1 eV and no vibrational terms. r²SCAN relaxed the atoms to about 0.025 eV/Å, and ran climbing-image elastic bands to 0.06, at the one k-point (¼, ¼, ¼) and without the program's default test that a top has only one unstable direction. Its energies are single points with a search for lower electronic states, on a shifted 2×2×2 mesh, with a smooth cutoff centred on 570 eV, and are extrapolated to no smearing. PBEsol and RPBE have the same structures, scaled to the host's volume in that functional, with no relaxation or search of their own, so a very low barrier can come out negative. They start from r²SCAN's state, or for a foreign guest from V to Ni afresh, with a moment on it.", "search": "The learned potential PET-MAD-S 1.6 tried 24 random vacancies, each with up to three of its nearest like atoms. 19 stayed open at both ends of a hop with a barrier, and each took its easiest such hop. r²SCAN ran 12 of them for the host's own atom, and these are among those that it confirmed. So they aren't a fair sample of all its sites, and probably favour that atom over a guest. A guest starts from that atom's band. The potential also relaxed three bowed paths for it, and r²SCAN ran the lowest that went another way, if that was about as low. Other neighbours' hops, and the vacancy's way back round the guest, weren't tried.", "definitions": "The substitution energy is that of exchanging a host atom for the guest, with both elements as reservoirs. It and the binding count from any lower state to which the host relaxed once its atom was put back (host_settled_by_eV). A vacancy's formation energy is against its own element too. The binding is positive where the guest makes the vacancy cheaper to form. The barrier is the path's top over its start. The activation over the host's own atom is the guest's barrier, less that atom's on the same hop and less the binding. An element's reference is its crystal, relaxed in each functional: face-centred cubic Ir; body-centred cubic Ta. A rate is (kT/h) exp(−barrier/kT), with that prefactor assumed, for a guest that is already at the start. It ignores the hop back, and so is no rate of diffusion. Neighbours lie within 0.45 Å of the sum of the two covalent radii. Charges and volumes are Bader's, and are null where the program warned of unstable basins at or beside the guest, and for Be, whose charges proved erratic. Moments are Hirshfeld's, and in a host that is otherwise no magnet a small one on the cell alone may be an artefact. atoms_near lists those within 3.6 Å of the guest, by their x, y and z from it in Å. band is at the one k-point, and gives each image's distance of the guest from its start in Å, and its energy in eV. Of the other bands, an unfinished one was usually stopped as too high, so its top is no saddle, and one to no well ends under 0.05 eV below its top. band's_warnings are the program's own codes. estimated_change_at_a_relaxed_volume_eV comes from the pressures and the bulk modulus, and isn't included in any value.", "lab_check": "This sort of host hasn't been checked. In metallic glasses, changes between guests in the main method's mean activation over the host's own atom missed those in measured activation energies of diffusion by 105% of their size.", "known_errors": "Sites differ, and one guest's barriers in one host scatter by a median 60% of their mean. A missed path leaves a barrier too high. Twice as many bowed paths from another seed moved 48 barriers by a mean of 0.000 eV (0.0% of their mean size). Going from the one k-point to the mesh moved 1309 barriers of voids and vacancies by a mean of 0.05 eV (5% of their mean size), and a 3×3×3 mesh then moved 16 voids' barriers by a mean of 0.02 eV (1% of their mean size). VASP's r²SCAN, on the same structures, differed from 23 barriers by a mean of 0.005 eV (0.5% of their mean size). The test of a top's order left 13 voids' barriers unchanged, 12 of them in metallic glasses. Three more, in trial cells of nitrides, gave no comparison, as the repeat found a lower start. No larger cell was tried.", "the_host": {"cells": "3 periodic cells with no surface, chosen from four or five for a low energy and no strong Bragg peak, though so small a cell can be partly ordered or demixed. Learned potentials quenched them from the melt (NEP89, under 1 GPa, at about 4 and 60 K/ps). The learned PET-MAD-S 1.6 annealed each briefly and kept whichever of 770 or more local disturbances, swaps of unlike atoms among them, lowered it, and r²SCAN relaxed it to about zero stress. Such a glass can still settle further, and a deposited film can be more porous, less pure or crystalline.", "atoms_in_a_cell": {"Si": 25, "Ta": 75}, "in_r²SCAN_without_spin": {"density_g_cm3": 13.92, "one_cell's_rough_bulk_modulus_GPa": 210, "states_at_the_Fermi_level_per_eV_and_atom": 0.59, "mean_Bader_charges_e": {"Si": -1.31, "Ta": 0.44}}}, "over_the_hops": {"on_Ta_sites": {"substitution_energy_eV": {"count": 4, "mean": {"r²SCAN": -1.19, "PBEsol": -1.13, "RPBE": -1.1}, "r²SCAN's_range": [-1.74, -0.59], "r²SCAN's_standard_error": 0.3, "methods'_agreement_beyond_0.05_eV": {"on_each_member's_sign": {"agree": 4, "disagree": 0}, "on_each_pair's_order": {"agree": 5, "disagree": 0, "too_close_to_tell": 1}}}, "binding_to_the_vacancy_eV": {"count": 4, "mean": {"r²SCAN": 0.05, "PBEsol": 0.0, "RPBE": 0.05}, "r²SCAN's_range": [-0.24, 0.41], "r²SCAN's_standard_error": 0.15, "methods'_agreement_beyond_0.05_eV": {"on_each_member's_sign": {"agree": 4, "disagree": 0}, "on_each_pair's_order": {"agree": 6, "disagree": 0}}}, "barrier_eV": {"count": 4, "mean": {"r²SCAN": 1.34, "PBEsol": 1.2, "RPBE": 1.2}, "r²SCAN's_range": [0.8, 1.59], "r²SCAN's_standard_error": 0.18, "methods'_agreement_beyond_0.05_eV": {"on_each_member's_sign": {"agree": 4, "disagree": 0}, "on_each_pair's_order": {"agree": 5, "disagree": 0, "too_close_to_tell": 1}}}, "activation_over_the_host's_own_atom_eV": {"count": 4, "mean": {"r²SCAN": 0.81, "PBEsol": 0.8, "RPBE": 0.69}, "r²SCAN's_range": [0.13, 1.54], "r²SCAN's_standard_error": 0.3, "methods'_agreement_beyond_0.05_eV": {"on_each_member's_sign": {"agree": 4, "disagree": 0}, "on_each_pair's_order": {"agree": 6, "disagree": 0}}}}}, "hops": [{"hop": 1, "cell": 1, "between_sites_of": "Ta", "barrier_eV": {"r²SCAN": 1.38, "PBEsol": 1.26, "RPBE": 1.27}, "end_over_start_eV": {"r²SCAN": 0.4, "PBEsol": 0.23, "RPBE": 0.33}, "substitution_energy_eV": {"r²SCAN": -1.69, "PBEsol": -1.62, "RPBE": -1.55}, "binding_to_the_vacancy_eV": {"r²SCAN": -0.24, "PBEsol": -0.32, "RPBE": -0.21}, "activation_over_the_host's_own_atom_eV": {"r²SCAN": 1.54, "PBEsol": 1.56, "RPBE": 1.4}, "barrier_of_the_host's_own_atom_eV": {"r²SCAN": 0.08, "PBEsol": 0.02, "RPBE": 0.08}, "vacancy's_formation_energy_with_no_guest_eV": {"r²SCAN": 2.82, "PBEsol": 2.83, "RPBE": 2.61}, "log10_of_the_hop's_rate_per_s": {"100 °C": {"r²SCAN": -5.8, "PBEsol": -4.1, "RPBE": -4.3, "spread": 1.7}, "400 °C": {"r²SCAN": 2.8, "PBEsol": 3.7, "RPBE": 3.6, "spread": 0.9}}, "in_r²SCAN": {"with_no_vacancy": {"distance_from_the_site_Å": 0.1, "neighbours": {"Si": {"count": 2, "shortest_Å": 2.47, "mean_Å": 2.48}, "Ta": {"count": 10, "shortest_Å": 2.6, "mean_Å": 2.91}}, "charge_e": -2.0, "volume_Å³": 21.5, "moment_μB": 0.0}, "at_the_start": {"neighbours": {"Si": {"count": 2, "shortest_Å": 2.44, "mean_Å": 2.45}, "Ta": {"count": 9, "shortest_Å": 2.61, "mean_Å": 2.93}}, "charge_e": -1.97, "volume_Å³": 23.3, "moment_μB": 0.0, "atoms_near": "Si -0.52 -1.82 -1.54; Si -1.46 1.97 0.20; Ta -1.78 0.08 1.91; Ta 1.50 -0.06 -2.21; Ta 2.58 0.75 0.52; Ta -1.04 -2.51 0.99; Ta 0.86 2.56 -1.08; Ta -1.52 0.57 -2.48; Ta 0.48 1.84 2.28; Ta 0.94 -1.50 2.78; Ta -3.21 -0.59 -0.47"}, "at_the_top": {"neighbours": {"Si": {"count": 2, "shortest_Å": 2.57, "mean_Å": 2.58}, "Ta": {"count": 7, "shortest_Å": 2.63, "mean_Å": 3.01}}, "charge_e": -1.33, "volume_Å³": 23.9, "moment_μB": 0.0, "atoms_near": "Si -1.76 -0.71 -1.73; Si 2.28 -0.22 -1.20; Ta 1.46 2.11 0.53; Ta 0.14 1.08 -2.47; Ta -0.40 -0.63 2.70; Ta -2.34 -1.52 0.69; Ta 2.71 -0.24 1.43; Si 1.47 -2.30 2.08; Ta -2.96 0.93 1.54; Ta -0.85 2.79 1.95"}, "moving_most_across_the_top": "the guest", "at_the_end": {"neighbours": {"Si": {"count": 3, "shortest_Å": 2.51, "mean_Å": 2.64}, "Ta": {"count": 8, "shortest_Å": 2.74, "mean_Å": 2.95}}, "charge_e": -1.43, "volume_Å³": 22.3, "moment_μB": 0.0}, "jump_Å": 2.49, "neighbours_left_behind": 6, "other_atoms_that_moved_over_1_Å": [], "band": [[0.0, 0.0], [0.4, 0.42], [1.0, 1.17], [1.7, 1.48], [2.1, 0.99], [2.5, 0.43], [2.5, 0.37]], "moved_with_spin": false, "rise_in_the_cell's_pressure_from_start_to_top_GPa": -0.24, "estimated_change_at_a_relaxed_volume_eV": {"barrier": -0.01}}}, {"hop": 2, "cell": 1, "between_sites_of": "Ta", "barrier_eV": {"r²SCAN": 1.56, "PBEsol": 1.4, "RPBE": 1.36}, "end_over_start_eV": {"r²SCAN": -0.01, "PBEsol": -0.22, "RPBE": -0.02}, "substitution_energy_eV": {"r²SCAN": -0.59, "PBEsol": -0.61, "RPBE": -0.58}, "binding_to_the_vacancy_eV": {"r²SCAN": 0.41, "PBEsol": 0.35, "RPBE": 0.34}, "activation_over_the_host's_own_atom_eV": {"r²SCAN": 0.54, "PBEsol": 0.55, "RPBE": 0.47}, "barrier_of_the_host's_own_atom_eV": {"r²SCAN": 0.61, "PBEsol": 0.51, "RPBE": 0.55}, "vacancy's_formation_energy_with_no_guest_eV": {"r²SCAN": 3.33, "PBEsol": 3.31, "RPBE": 3.03}, "log10_of_the_hop's_rate_per_s": {"100 °C": {"r²SCAN": -8.2, "PBEsol": -6.0, "RPBE": -5.5, "spread": 2.7}, "400 °C": {"r²SCAN": 1.4, "PBEsol": 2.7, "RPBE": 2.9, "spread": 1.5}}, "in_r²SCAN": {"with_no_vacancy": {"distance_from_the_site_Å": 0.4, "neighbours": {"Si": {"count": 3, "shortest_Å": 2.35, "mean_Å": 2.44}, "Ta": {"count": 10, "shortest_Å": 2.66, "mean_Å": 3.07}}, "charge_e": -1.9, "volume_Å³": 22.2, "moment_μB": 0.0}, "at_the_start": {"neighbours": {"Si": {"count": 3, "shortest_Å": 2.39, "mean_Å": 2.43}, "Ta": {"count": 8, "shortest_Å": 2.67, "mean_Å": 3.07}}, "charge_e": -1.76, "volume_Å³": 23.3, "moment_μB": 0.0, "atoms_near": "Si 1.85 0.17 1.51; Si -1.93 1.20 0.81; Si -1.30 -0.80 -1.98; Ta 0.64 -2.39 -1.00; Ta 2.10 1.39 -1.20; Ta -0.25 2.89 -0.88; Ta -0.09 2.03 2.30; Ta -2.81 -1.25 0.14; Ta -1.54 -0.70 2.70; Ta -2.65 1.38 -1.58; Ta 0.95 -2.26 2.32; Ta 3.28 -0.91 -1.04"}, "at_the_top": {"neighbours": {"Si": {"count": 2, "shortest_Å": 2.37, "mean_Å": 2.56}, "Ta": {"count": 6, "shortest_Å": 2.59, "mean_Å": 2.97}}, "charge_e": -1.35, "volume_Å³": 23.4, "moment_μB": 0.0, "atoms_near": "Si -1.85 -1.27 -0.76; Ta 2.11 1.36 0.65; Ta 0.30 -2.60 0.46; Si -1.81 0.72 1.94; Ta -0.56 2.74 0.31; Ta 2.85 -1.19 0.27; Ta -2.92 1.04 -0.30; Si 1.45 -0.30 2.75; Si -1.41 1.89 -2.11; Ta -0.59 -2.41 -2.50; Si 1.96 -2.38 -1.82"}, "moving_most_across_the_top": "the guest", "at_the_end": {"neighbours": {"Si": {"count": 2, "shortest_Å": 2.38, "mean_Å": 2.46}, "Ta": {"count": 10, "shortest_Å": 2.69, "mean_Å": 3.09}}, "charge_e": -1.52, "volume_Å³": 22.7, "moment_μB": 0.0}, "jump_Å": 2.49, "neighbours_left_behind": 6, "other_atoms_that_moved_over_1_Å": [], "band": [[0.0, 0.0], [0.0, 0.1], [0.1, 0.13], [0.7, 0.86], [1.4, 1.69], [2.0, 0.85], [2.4, 0.13], [2.5, 0.03]], "moved_with_spin": false, "rise_in_the_cell's_pressure_from_start_to_top_GPa": 0.16, "estimated_change_at_a_relaxed_volume_eV": {"barrier": 0.01}}}, {"hop": 3, "cell": 2, "between_sites_of": "Ta", "barrier_eV": {"r²SCAN": 1.59, "PBEsol": 1.39, "RPBE": 1.43}, "end_over_start_eV": {"r²SCAN": -0.43, "PBEsol": -0.64, "RPBE": -0.49}, "substitution_energy_eV": {"r²SCAN": -1.74, "PBEsol": -1.56, "RPBE": -1.58}, "binding_to_the_vacancy_eV": {"r²SCAN": 0.17, "PBEsol": 0.15, "RPBE": 0.2}, "activation_over_the_host's_own_atom_eV": {"r²SCAN": 1.01, "PBEsol": 0.92, "RPBE": 0.82}, "barrier_of_the_host's_own_atom_eV": {"r²SCAN": 0.41, "PBEsol": 0.32, "RPBE": 0.41}, "vacancy's_formation_energy_with_no_guest_eV": {"r²SCAN": 3.22, "PBEsol": 3.25, "RPBE": 3.02}, "log10_of_the_hop's_rate_per_s": {"100 °C": {"r²SCAN": -8.6, "PBEsol": -5.9, "RPBE": -6.5, "spread": 2.7}, "400 °C": {"r²SCAN": 1.2, "PBEsol": 2.7, "RPBE": 2.4, "spread": 1.5}}, "in_r²SCAN": {"with_no_vacancy": {"distance_from_the_site_Å": 0.1, "neighbours": {"Si": {"count": 1, "shortest_Å": 2.37, "mean_Å": 2.37}, "Ta": {"count": 11, "shortest_Å": 2.54, "mean_Å": 2.94}}, "charge_e": -2.07, "volume_Å³": 22.1, "moment_μB": 0.0}, "at_the_start": {"neighbours": {"Si": {"count": 1, "shortest_Å": 2.4, "mean_Å": 2.4}, "Ta": {"count": 11, "shortest_Å": 2.53, "mean_Å": 2.99}}, "charge_e": -2.01, "volume_Å³": 23.7, "moment_μB": 0.0, "atoms_near": "Si -0.96 -0.51 -2.14; Ta 1.34 1.00 1.90; Ta 1.81 -1.88 0.21; Ta -1.47 -0.12 2.30; Ta -1.34 -2.43 0.05; Ta 1.49 0.13 -2.44; Ta -2.91 -0.24 -0.41; Ta -1.36 2.17 -1.56; Ta 1.57 2.54 -0.36; Ta 0.55 -2.64 -2.14; Ta 3.41 0.30 -0.43; Ta 0.52 -2.28 2.68"}, "at_the_top": {"neighbours": {"Si": {"count": 1, "shortest_Å": 2.71, "mean_Å": 2.71}, "Ta": {"count": 6, "shortest_Å": 2.46, "mean_Å": 2.81}}, "charge_e": -1.4, "volume_Å³": 23.7, "moment_μB": 0.0, "atoms_near": "Ta 1.96 -0.48 1.40; Ta -0.89 1.11 -2.11; Ta -0.88 -1.48 2.06; Si -0.24 -1.62 -2.16; Ta 2.31 1.41 -0.73; Ta -2.43 -1.41 -0.79; Si 0.48 0.22 3.33; Ta 1.20 2.46 2.08; Si -3.12 -0.27 1.49; Ta -0.68 -3.52 -0.26"}, "moving_most_across_the_top": "the guest", "at_the_end": {"neighbours": {"Si": {"count": 2, "shortest_Å": 2.64, "mean_Å": 2.79}, "Ta": {"count": 9, "shortest_Å": 2.62, "mean_Å": 2.97}}, "charge_e": -1.48, "volume_Å³": 22.7, "moment_μB": 0.0}, "jump_Å": 2.76, "neighbours_left_behind": 7, "other_atoms_that_moved_over_1_Å": [], "band": [[0.0, 0.0], [0.4, 0.21], [0.8, 0.74], [1.4, 1.53], [1.9, 0.74], [2.5, -0.26], [2.8, -0.46]], "moved_with_spin": false, "rise_in_the_cell's_pressure_from_start_to_top_GPa": -0.21, "estimated_change_at_a_relaxed_volume_eV": {"barrier": -0.02}}}, {"hop": 4, "cell": 3, "between_sites_of": "Ta", "barrier_eV": {"r²SCAN": 0.8, "PBEsol": 0.75, "RPBE": 0.73}, "end_over_start_eV": {"r²SCAN": 0.27, "PBEsol": 0.28, "RPBE": 0.21}, "substitution_energy_eV": {"r²SCAN": -0.75, "PBEsol": -0.72, "RPBE": -0.69}, "binding_to_the_vacancy_eV": {"r²SCAN": -0.16, "PBEsol": -0.18, "RPBE": -0.13}, "activation_over_the_host's_own_atom_eV": {"r²SCAN": 0.13, "PBEsol": 0.16, "RPBE": 0.08}, "barrier_of_the_host's_own_atom_eV": {"r²SCAN": 0.83, "PBEsol": 0.76, "RPBE": 0.78}, "vacancy's_formation_energy_with_no_guest_eV": {"r²SCAN": 1.88, "PBEsol": 1.84, "RPBE": 1.73}, "log10_of_the_hop's_rate_per_s": {"100 °C": {"r²SCAN": 2.1, "PBEsol": 2.8, "RPBE": 3.0, "spread": 0.9}, "400 °C": {"r²SCAN": 7.1, "PBEsol": 7.5, "RPBE": 7.7, "spread": 0.6}}, "in_r²SCAN": {"with_no_vacancy": {"distance_from_the_site_Å": 0.1, "neighbours": {"Si": {"count": 4, "shortest_Å": 2.36, "mean_Å": 2.6}, "Ta": {"count": 9, "shortest_Å": 2.62, "mean_Å": 3.02}}, "charge_e": -1.71, "volume_Å³": 21.1, "moment_μB": 0.0}, "at_the_start": {"neighbours": {"Si": {"count": 3, "shortest_Å": 2.33, "mean_Å": 2.51}, "Ta": {"count": 8, "shortest_Å": 2.63, "mean_Å": 3.04}}, "charge_e": -1.6, "volume_Å³": 22.4, "moment_μB": 0.0, "atoms_near": "Si -0.30 -0.89 2.13; Si -0.37 -0.86 -2.34; Ta 0.99 2.41 0.36; Si 2.66 0.22 -0.04; Ta -2.67 -0.69 0.92; Si -0.64 2.40 -1.64; Ta -1.88 2.21 0.79; Ta 1.68 1.05 -2.29; Ta 1.97 -1.80 -1.52; Ta -2.62 0.35 -1.57; Ta 1.83 -2.21 1.48; Ta 2.19 0.53 2.48"}, "at_the_top": {"neighbours": {"Si": {"count": 2, "shortest_Å": 2.32, "mean_Å": 2.35}, "Ta": {"count": 8, "shortest_Å": 2.62, "mean_Å": 3.07}}, "charge_e": -1.77, "volume_Å³": 23.2, "moment_μB": 0.0, "atoms_near": "Si 0.09 0.20 2.30; Si -0.07 -0.02 -2.38; Ta -2.38 0.09 1.08; Ta 0.30 -2.70 -0.35; Ta 2.32 -0.92 -1.42; Ta -2.40 1.14 -1.43; Ta 2.18 -1.26 1.67; Si 2.98 1.04 0.18; Ta 1.93 1.88 -2.02; Ta 1.28 3.14 0.61; Ta -1.55 2.96 1.01; Si -0.32 3.22 -1.39"}, "moving_most_across_the_top": "the guest", "at_the_end": {"neighbours": {"Si": {"count": 1, "shortest_Å": 2.47, "mean_Å": 2.47}, "Ta": {"count": 10, "shortest_Å": 2.58, "mean_Å": 2.98}}, "charge_e": -1.62, "volume_Å³": 22.7, "moment_μB": 0.0}, "jump_Å": 2.77, "neighbours_left_behind": 7, "other_atoms_that_moved_over_1_Å": [], "band": [[0.0, 0.0], [0.1, 0.02], [0.9, 0.84], [1.5, 0.49], [1.9, 0.05], [2.0, 0.11], [2.3, 0.25], [2.8, 0.23]], "band's_warnings": ["neb_end_point"], "moved_with_spin": false, "rise_in_the_cell's_pressure_from_start_to_top_GPa": 0.12, "estimated_change_at_a_relaxed_volume_eV": {"barrier": 0.01}}}], "run_times": ["r²SCAN relaxations and elastic bands in our DFT code, for a hop into a vacancy, 3 runs (99 atoms): 36 to 43 s each on one H200.", "searches for lower electronic states, and single points in r²SCAN, PBEsol and RPBE, in our DFT code, 11 runs (99 to 100 atoms): 1,861 to 7,454 s each on 16 vCPUs (AMD EPYC).", "a search for paths on the learned potential PET-MAD-S 1.6, 4 runs (99 atoms): 288 to 745 s each on 4 vCPUs (AMD EPYC, Intel Xeon).", "r²SCAN relaxations and elastic bands in our DFT code, for a hop into a vacancy, 4 runs (99 atoms): 783 to 1,097 s each on 16 vCPUs (AMD EPYC).", "searches for lower electronic states, and single points in r²SCAN, PBEsol and RPBE, in our DFT code, 4 runs (99 atoms): 140 to 158 s each on one H200.", "r²SCAN relaxations in our DFT code, of a guest on the host's site, 4 runs (100 atoms): 250 to 437 s each on 8 vCPUs (AMD EPYC).", "r²SCAN relaxations and elastic bands in our DFT code, for a hop into a vacancy (99 atoms): 42 s on one H100.", "r²SCAN relaxation of an element's crystal in our DFT code, 2 runs (1 atoms): 9 to 21 s each on 8 vCPUs (AMD EPYC).", "PBEsol relaxation of an element's crystal in our DFT code, 2 runs (1 atoms): 7 to 16 s each on 8 vCPUs (AMD EPYC).", "RPBE relaxation of an element's crystal in our DFT code, 2 runs (1 atoms): 7 to 20 s each on 8 vCPUs (AMD EPYC)."]}